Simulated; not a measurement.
{"formula": "La4FeAl", "space_group": "P-1", "property": "magnetic ground state among collinear orders", "method": {"name": "r²SCAN", "program": "dft", "known_error": "On metals of V to Ni other than oxides and halides in our tests, it told rightly whether a magnet has a net moment or is an antiferromagnet in 82 of 96, made strong magnets' net moments 14% too large on average, and gave moments to 13 of 22 that have no magnetic order. Its competing phases and elements may have used any of our builds. Put on one zero, their energies agreed within 0.13 meV per atom in nine of ten, but about one magnetic run in fifty ended in another state."}, "notes": ["The moments are spins alone, and a site's is that within a sphere whose radius is about 0.4 of its atom's shortest bond.", "A label such as La4 counts that element's sites, in the structure's order.", "r²SCAN puts the magnetic metals Cr, Fe and Co too low in energy beside many of their compounds, so one that has been made can seem unstable, most of all where that element is among its competing phases.", "Plain r²SCAN's moments in the antiferromagnetic metals that we tested were about right where the measured ones are large, but 1 to 2 μB too high where those are about 2 μB or less. Plain r²SCAN also gives moments, small or large, to many metals that have no magnetic order."], "caution": "Some of these results are doubtful; see the notes after them.", "structure": {"cell": {"a": 6.211, "b": 7.988, "c": 8.388, "alpha": 111.8, "beta": 101.09, "gamma": 102.09}, "sites": [["La", "2i", 0.0253, 0.4255, 0.2383], ["La", "2i", 0.1484, 0.8979, 0.2474], ["La", "2i", 0.3752, 0.3047, 0.623], ["La", "2i", 0.4037, 0.1811, 0.0493], ["Fe", "2i", 0.3061, 0.5006, 0.9993], ["Al", "2i", 0.2527, 0.8598, 0.6128]], "relaxed_in": "r²SCAN", "starting_structure": "a calculated one from the Alexandria database"}, "values": {"magnetic_order": "antiferromagnetic", "kind_of_order_is_decided_in_this_method": true, "net_moment_μB_per_formula_unit": 0.0, "site_moments_μB": {"La4": [0.11, -0.11], "La1": [0.16, -0.16], "La2": [0.12, -0.12], "La3": [0.2, -0.2], "Fe": [2.49, -2.49]}, "list_of_orders_from_another_structure_or_filling": [{"order": "the ground state's order (spins opposed in none of the Fe–Fe pairs at 3.02 Å and half at 8.29 Å)", "energy_meV_per_magnetic_atom": -2.3}, {"order": "spins opposed in none of the Fe–Fe pairs at 3.02 Å and 1/4 at 8.29 Å", "energy_meV_per_magnetic_atom": -0.7}, {"order": "parallel spins", "energy_meV_per_magnetic_atom": 0}, {"order": "spins opposed in none of the Fe–Fe pairs at 3.02 Å and all at 8.29 Å", "energy_meV_per_magnetic_atom": 29}, {"order": "spins opposed in all of the Fe–Fe pairs at 3.02 Å and half at 8.29 Å", "energy_meV_per_magnetic_atom": 127}]}, "ground_state": {"method": "r²SCAN", "program": "dft", "energy_above_hull_meV_per_atom": 120}, "notes_on_the_results": {"notes": ["By their coarse meshes of k-points, the list's energies can be several meV off.", "The runs in the list of orders had another structure, spin state or filling of the orbitals than the ground state, so their energies don't measure the coupling of its spins.", "The crystal's relaxation began in space group C2/c with 12 atoms in the primitive cell, and didn't keep that symmetry.", "Spins are parallel out to 8.11 Å, and opposed in all of the Fe–Fe pairs at 8.29 Å and in all at 8.39 Å. The spins form alternating (001) layers, 7.4 Å apart.", "This is the lowest state found from 11 collinear starts. The list's distances and energies, per Fe, are from rougher runs with fewer k-points, on the structure to which parallel spins first relaxed. With the two compared states relaxed and with the full k-points, this state lies 20 meV per Fe below parallel spins. The list leaves out further states, from +113 up.", "This order ends lower than in the list, after a relaxation that strains the crystal by up to 4.9% and shifts atoms by up to 0.43 Å.", "Parallel spins gain 99 meV per Fe by a distortion that changes the crystal's symmetry, to which an opposed order led, and the comparison allows for that."]}}